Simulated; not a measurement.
{"formula": "RbLiMnCl4", "space_group": "P2_1/m", "property": "orbital make-up of the electronic states", "method": {"name": "r²SCAN+U+rVV10 (U = 1.7 eV on Mn), with Löwdin's projections of the states", "program": "our DFT code", "known_error": "In our tests on eleven compounds of Cr to Ni, VASP's U, which acts on other orbitals than our DFT code's, gave the d states 1 to 9 points more of the valence edge, in one made the lowest empty state another band's, and moved the d states' centre up by up to 0.4 eV and the anion's p down by up to 0.6 in the five where those were compared, while another choice of orbitals often changes a share by 10 to 60% of itself."}, "notes": ["Our DFT code projects the states on free atoms' orbitals, made orthogonal by Löwdin's method, and our own script averages over energy, so counts and shares are approximate.", "A shell's centre is the mean energy of the middle 80% of its filled states, over all its element's atoms, and its marks are the means around their 10% and 90% points. Its count includes its share of the bonds, so a formally empty shell has one too.", "Energies are from the valence-band top, and states are counted down to −12 eV, or −17 for Rb 4p and Cl 3p. A shell may have gaps between its marks, so its centre is a mean and needn't be a level. Weight in a distant band can pull a mark far out, and the centre too.", "The U lowers the filled states of the shell that it acts on and raises the empty ones, so these figures depend on its size.", "The shares of the highest filled and the lowest empty state are means over any states that are degenerate with them. Those within 0.3 eV can differ, since a flatter band nearby can outweigh that state.", "The rest of the states lies in shells that aren't named, such as most elements' outer s, or in no orbital, as between the atoms. Most metals' empty p shells aren't projected on, so their neighbours' counts and shares take in part of that weight.", "These states are calculated without spin–orbit coupling, which would split Rb 4p.", "The remaining notes are on the crystal's structure and ground state.", "In our tests on five chlorides and bromides, the gap in r²SCAN with a U was up to 1.5 eV too narrow.", "r²SCAN+U+rVV10 can choose the wrong magnetic order, or give one to a crystal that really has none."], "caution": "The crystal's structure or ground state is in some doubt; see the notes after the results.", "structure": {"cell": {"a": 6.242, "b": 6.744, "c": 8.171, "beta": 98.8}, "sites": [["Rb", "2e", 0.2093, 0.25, 0.0623], ["Li", "2e", 0.3569, 0.25, 0.6728], ["Mn", "2e", 0.8336, 0.25, 0.5575], ["Cl", "2e", 0.4627, 0.25, 0.4225], ["Cl", "2e", 0.6767, 0.25, 0.8508], ["Cl", "4f", 0.0981, -0.0009, 0.6975]], "relaxed_in": "r²SCAN+U+rVV10 (U = 1.7 eV on Mn)", "starting_structure": "a calculated one from the Alexandria database"}, "values": {"filled_shells": {"Rb 4p": {"electrons_per_atom": 6.0, "centre_eV": -9.02, "lower_mark_eV": -9.1, "upper_mark_eV": -9.0}, "Mn 3d": {"electrons_per_atom": 5.2, "centre_eV": -2.59, "lower_mark_eV": -3.6, "upper_mark_eV": -0.6}, "Cl 3p": {"electrons_per_atom": 5.7, "centre_eV": -1.74, "lower_mark_eV": -3.3, "upper_mark_eV": -0.6}}, "shares_within_0.3_eV_of_the_valence_band_top_percent": {"Cl 3p": 73, "Mn 3d": 25, "the rest": 2}, "shares_within_0.3_eV_of_the_conduction_band_bottom_percent": {"Mn 3d": 88, "Cl 3p": 3, "the rest": 9}, "shares_of_the_highest_filled_state_percent": {"Cl 3p": 80, "Mn 3d": 19, "the rest": 1}, "shares_of_the_lowest_empty_state_percent": {"Mn 3d": 82, "Cl 3p": 2, "the rest": 16}}, "ground_state": {"method": "r²SCAN+U+rVV10", "program": "our DFT code", "energy_above_hull_meV_per_atom": 82, "magnetic_order": "antiferromagnetic"}, "notes_on_the_results": {"notes": ["The highest energy at which Rb 4p holds most of the states is −8.89 eV, and the next band begins 4.75 eV above that.", "The remaining notes are on the crystal's structure and ground state.", "The crystal's relaxation moved far from the starting structure."]}, "run_times": {"this_property": ["Our DFT code, r²SCAN+U+rVV10 single point with density of states (14 atoms, 48 k-points, 567-point k-mesh for the density of states, spin-polarised): 3.6 min on 16 vCPUs (Intel Xeon)."]}}